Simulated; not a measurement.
{"formula": "Ta2NiRh2", "space_group": "Cmc2_1", "property": "optical response and colour of a metal", "method": {"name": "r²SCAN", "program": "dft", "known_error": "In our tests on 21 metals, its reflectance near 633 nm missed the measured one by 4 percentage points in the median, but by 19 to 28 in copper, TiN and AuAl₂, and in an earlier test by 38 in VN."}, "notes": ["The spectrum is that of independent particles, without local fields or spin–orbit coupling. The free electrons' damping isn't calculated, but taken as 0.1 eV. The transitions between bands are smeared by 0.1 eV, and their lifetimes, which would smooth peaks and dips, are left out.", "A reflectance is a flat surface's at normal incidence, and the colour is that of its mirror reflection in daylight. They and ε are means over polarisations. The film is free-standing and has that mean ε, and the sunlight is AM1.5G. The sphere is far smaller than the wavelength, and a value for a range is a mean over photon energy. The dip is the lowest clear local minimum from 390 to 750 nm, and its place is only rough.", "The lowest plasmon is taken as the first energy at which ε₁ rises through zero with an ε₂ under 2, or under 5 if that zero is sharp. The strongest peak of energy loss can lie far higher. Over 8 eV ε₁ often grazes zero, so the plasmon can be many eV wide, and another zero could have counted. Its energy hasn't been tested against measurement."], "values": {"unscreened_plasma_energy_of_free_electrons_eV": 3.22, "least_unscreened_plasma_energy_over_polarisations_eV": 2.85, "polarisation_of_plasmon_and_onset": "along c", "lowest_plasmon_eV": 12.68, "interband_onset_eV": null, "reflectance_percent": {"450 nm": 51, "550 nm": 48, "633 nm": 47, "650 nm": 48}, "permittivity_at_633_nm": {"ε1": 11, "ε2": 18}, "dip_in_reflectance": {"wavelength_nm": 600, "reflectance_percent": 47}, "interband_ε2": {"0.5 eV": 71, "0.75 eV": 52, "1 eV": 26, "1.25 eV": 18, "1.5 eV": 18, "2 eV": 18, "3 eV": 25, "5 eV": 15}, "colour_CIELAB": {"L*": 75, "a*": 1, "b*": -4, "C*": 4}, "sunlight_absorbed_by_an_opaque_piece_percent": 47, "daylight_through_a_10_nm_film_percent": 22, "width_of_hyperbolic_range_eV": 0.0, "absorption_of_a_small_sphere_in_water_um2_per_um3": {"400 to 700 nm": 8.0, "700 to 1350 nm": 5.4}, "mean_interband_ε2_from_800_to_2500_nm": 33}, "structure": {"cell": {"a": 4.598, "b": 14.129, "c": 4.615}, "sites": [["Ta", "4a", 0, 0.1375, 0], ["Ta", "4a", 0, 0.3619, 0.0103], ["Ni", "4a", 0, 0.0456, 0.4845], ["Rh", "4a", 0, 0.2369, 0.5062], ["Rh", "4a", 0, 0.4439, 0.5162]], "relaxed_in": "r²SCAN", "starting_structure": "a calculated one from the Alexandria database"}, "ground_state": {"method": "r²SCAN", "program": "dft", "energy_above_hull_meV_per_atom": 66, "magnetic_order": "none"}, "notes_on_the_results": {"notes": ["The free electrons' plasma energy is 3.22 eV (3.3 along a, 2.9 along b and 3.4 along c). The plasmon is given for light polarised along c, where the crystal conducts best. That polarisation's ε₁ first rises through zero at 1.30 eV, but with an ε₂ of 19 that is too damped to count as a plasmon. The lowest zero that is sharp, or has little loss, is the plasmon at 12.68 eV.", "Up to 8 eV, the mean ε₂ of the transitions between bands has a local peak of 26 at 3.0 eV. For light polarised along c, the ε₂ of the transitions between bands is already over 1 at 0.3 eV, the lowest energy that is looked at, so no onset is given. A clear window, in which it stays under 1 just above the plasmon, is looked for only where the plasmon lies under 5 eV.", "At 633 nm, depending on the polarisation, it reflects 46% along a, 50% along b and 46% along c, a contrast of 4 points.", "The absorption of a small sphere of it in water has no strong, clear peak between 0.5 and 5 eV, but rises to 37 μm² per μm³ by 5 eV. The sphere's plasmon needs ε₁ near −3.5 and a small ε₂.", "From 3.39 eV to 3.98 eV, ε₁ is negative for one polarisation and positive for another, and that is the widest of several such stretches. But to count as hyperbolic it has to be larger in size than ε₂ in both, and no such range is 0.05 eV wide. Within that stretch it comes nearest at 3.66 eV, where ε is 3.1 + 24i along a, −3.7 + 24i along b and 3.8 + 24i along c."]}, "run_times": {"this_property": ["r²SCAN single point with independent-particle optics (10 atoms, 400 k-points, 100-point k-mesh for the optics, 176 bands, k·p interpolation between the k-points): 2.1 min on 4 vCPUs (AMD EPYC)."]}}